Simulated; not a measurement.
{"formula": "Tl2SrNpSe4", "space_group": "P2/m", "property": "magnetic ordering temperature, exchange couplings and magnons", "method": {"name": "r²SCAN+rVV10 fit to collinear orders' energies, with a classical Monte Carlo", "program": "The DFT code and UppASD 6.0.2", "known_error": "Our tests had too few crystals with such spins to give its error."}, "notes": ["The couplings are from the energies of collinear orders, with the relaxed crystal held. 16 runs were made, in cells of up to 32 atoms. The k-meshes have 24 to 48 points.", "The Curie–Weiss temperature is much rougher than an ordering temperature, and can have the wrong sign where couplings compete.", "With the same couplings, quantum spins S would have mean-field and Curie–Weiss temperatures (S + 1)/S times as large as these classical ones.", "The remaining notes are on the crystal's structure and ground state.", "A partly filled 5f shell has several states in r²SCAN, and a calculation can end in one that is up to 0.1 eV per atom above the lowest, with another gap and another ranking of the magnetic orders.", "The ground state's moments on neptunium are the spins alone, without the orbital moments that spin–orbit coupling brings. The real moments on neptunium, and their order, may be quite different, or they may vanish.", "r²SCAN puts the filled 5f levels of neptunium too high and the empty ones too low, so the real gap may be much wider than r²SCAN's.", "r²SCAN+rVV10 can choose the wrong magnetic order, or give one to a crystal that really has none."], "caution": "Some of these results are doubtful; see the notes after them.", "structure": {"cell": {"a": 7.461, "b": 4.293, "c": 7.994, "beta": 107.8}, "sites": [["Tl", "1a", 0, 0, 0], ["Tl", "1e", 0.5, 0.5, 0], ["Sr", "1f", 0, 0.5, 0.5], ["Np", "1g", 0.5, 0, 0.5], ["Se", "2m", 0.265, 0, 0.713], ["Se", "2n", 0.2831, 0.5, 0.291]], "relaxed_in": "r²SCAN+rVV10", "starting_structure": "a calculated one from the Alexandria database"}, "values": {"neel_temperature_K": null}, "ground_state": {"method": "r²SCAN+rVV10", "program": "dft", "energy_above_hull_meV_per_atom": 26, "magnetic_order": "antiferromagnetic"}, "notes_on_the_results": {"notes": ["The fit is too poor for any of the figures below to be given as a value. Such a misfit comes from couplings of more than two spins, from orbitals that are filled differently in different orders, or from longer couplings than could be fitted.", "They are fitted to E = −Σ J e·e over pairs of unit vectors, so a positive J favours parallel spins. There are 5 couplings, out to 8.6 Å, which take in those of longer bonds. Of the couplings, 4 are too small to tell from none, and taken as none. The fit misses the energies by 1.3 meV per spin, where those energies span 4.6 meV per spin. The spins are Np 3.0 μB, by the orders' net moments. Spin–orbit coupling is left out, and the functional describes the f moments of Np badly, so what follows may be far from the truth.", "The chief couplings in meV, each with the first atom's number of such neighbours and how their spins lie: Np–Np −1.01 (2 at 7.99 Å, opposed).", "All of one atom's couplings add up to: Np +2.01 meV. In such a sum each counts as positive where it favours this order. In the model, parallel spins lie 2.0 meV per spin above this order, with the structure held.", "In the model this order is stable against every small turn, so no spiral, canting or other order lies lower.", "In a classical Monte Carlo (UppASD) it orders at 0.25 K, against 7.8 K in mean field. Its couplings of over a twentieth of the strongest join the spins only into chains. The Monte Carlo's figure then rests on what little holds the order together, and on the shape of the sample that was simulated, so it isn't given as a value. Whether and where the real crystal orders would also depend on quantum fluctuations and on the anisotropy, which is left out. The Curie–Weiss temperature is −7.8 K for these classical spins.", "Magnons, by UppASD's linear spin-wave theory without anisotropy: their band is 1.3 meV wide, and long waves travel at 1.6 km/s in the fastest direction. The long waves' speed in the slowest direction couldn't be settled.", "The remaining notes are on the crystal's structure and ground state.", "In rougher runs, whose k-points may differ, another magnetic order lies only 0.9 meV per Np above the one that is given, and has a gap in r²SCAN+rVV10 that is about 0.3 eV wider."]}, "run_times": {"this_property": ["r²SCAN+rVV10 single point, 16 runs (spin-polarised): from 95 s to 5.2 min (both of those: 16 atoms, 40 k-points) on 16 vCPUs (Intel Xeon), summing to 48 min.", "UppASD, classical Heisenberg Monte Carlo temperature scan with the model's ground state and spin waves (2 spins and 2 couplings per cell, supercells of some thousands of spins): 24 s on 16 vCPUs (AMD EPYC).", "Together these used 13 vCPU-hours."]}}